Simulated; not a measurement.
{"formula": "NaTb(SO4)2·H2O", "space_group": "P3_121", "property": "infrared spectrum", "method": {"name": "r²SCAN, from the harmonic vibrations at Γ and the Born charges", "program": "our DFT code", "known_error": "In our tests of r²SCAN on 200 measured infrared and Raman lines of 41 crystals, half of the frequencies were within 1.6% and nine in ten within 7%, soft ones worst, but no intensity was compared with a measurement; none of those tests used our PAW files with 4f in the core."}, "notes": ["By symmetry, the optical modes are 21A1, seen in Raman spectra alone; 23A2, seen in infrared spectra alone; and 44E, seen in both Raman and infrared spectra.", "Only a few kinds of bond are examined in naming a mode's motion, so it may also stretch others.", "The lines are at their harmonic, transverse frequencies, and a negative one is imaginary. Stability away from Γ wasn't calculated. Intensities are areas, averaged over directions and for a mole of the formula as it's written. A relative one has the largest as 100, and is null where symmetry forbids the line. Brackets give the direction of the field that is absorbed. Only the main shares of the kinetic energy are given.", "Harmonic stretches of bonds to H lie several per cent above the real ones.", "The remaining notes are on the crystal's structure and ground state.", "Tb is calculated as trivalent, with its 4f electrons held in the core, so their moment and levels are left out. Its PAW file is pslibrary's, regenerated with an added f projector that was set by agreement with VASP.", "Tb's filled 4f level can really lie above the anions' bands, and narrow the gap greatly.", "The gap in r²SCAN is usually too narrow, unless a real 4f level lies inside it."], "caution": "Some of these results are doubtful; see the notes after them.", "values": {"infrared_active_lines": 67, "strongest_line_cm-1": null, "as_calculated_for_the_unstable_structure": {"strongest_line_cm-1": 1096, "its_intensity_km_per_mol": 1809, "total_intensity_km_per_mol": 8778, "highest_polar_longitudinal_frequency_cm-1": 3805, "lines": [{"frequency_cm-1": -143, "symmetry": "A2 (∥ c)", "relative_intensity": 3, "raman_active": false, "kinetic_energy": "O 49%, H 48%"}, {"frequency_cm-1": -97, "symmetry": "E (⊥ c)", "relative_intensity": 0, "raman_active": true, "kinetic_energy": "O 59%, H 37%", "motion": "shifts H₂O groups"}, {"frequency_cm-1": 55, "symmetry": "A2 (∥ c)", "relative_intensity": 0, "raman_active": false, "kinetic_energy": "O 57%, Tb 28%"}, {"frequency_cm-1": 58, "symmetry": "E (⊥ c)", "relative_intensity": 0, "raman_active": true, "kinetic_energy": "O 48%, Tb 42%"}, {"frequency_cm-1": 69, "symmetry": "A1", "relative_intensity": null, "raman_active": true, "kinetic_energy": "Tb 58%, O 29%"}, {"frequency_cm-1": 78, "symmetry": "E (⊥ c)", "relative_intensity": 1, "raman_active": true, "kinetic_energy": "O 49%, Tb 33%"}, {"frequency_cm-1": 83, "symmetry": "A2 (∥ c)", "relative_intensity": 0, "raman_active": false, "kinetic_energy": "O 68%, Tb 22%"}, {"frequency_cm-1": 104, "symmetry": "A2 (∥ c)", "relative_intensity": 1, "raman_active": false, "kinetic_energy": "O 56%, Na 24%"}, {"frequency_cm-1": 105, "symmetry": "E (⊥ c)", "relative_intensity": 0, "raman_active": true, "kinetic_energy": "O 66%, Na 18%"}, {"frequency_cm-1": 111, "symmetry": "A1", "relative_intensity": null, "raman_active": true, "kinetic_energy": "O 47%, S 26%, Na 17%", "motion": "shifts SO₄ groups"}, {"frequency_cm-1": 118, "symmetry": "E (⊥ c)", "relative_intensity": 0, "raman_active": true, "kinetic_energy": "O 81%, Na 16%", "motion": "turns SO₄ groups"}, {"frequency_cm-1": 125, "symmetry": "E (⊥ c)", "relative_intensity": 0, "raman_active": true, "kinetic_energy": "O 33%, Na 31%, Tb 18%"}, {"frequency_cm-1": 134, "symmetry": "E (⊥ c)", "relative_intensity": 2, "raman_active": true, "kinetic_energy": "O 57%, Tb 30%"}, {"frequency_cm-1": 134, "symmetry": "A1", "relative_intensity": null, "raman_active": true, "kinetic_energy": "O 43%, Na 34%"}, {"frequency_cm-1": 144, "symmetry": "A2 (∥ c)", "relative_intensity": 2, "raman_active": false, "kinetic_energy": "Na 48%, O 46%"}, {"frequency_cm-1": 144, "symmetry": "E (⊥ c)", "relative_intensity": 0, "raman_active": true, "kinetic_energy": "Na 47%, O 28%, Tb 20%"}, {"frequency_cm-1": 146, "symmetry": "E (⊥ c)", "relative_intensity": 0, "raman_active": true, "kinetic_energy": "O 45%, Na 29%, Tb 17%"}, {"frequency_cm-1": 157, "symmetry": "A2 (∥ c)", "relative_intensity": 0, "raman_active": false, "kinetic_energy": "O 45%, Na 35%"}, {"frequency_cm-1": 158, "symmetry": "E (⊥ c)", "relative_intensity": 6, "raman_active": true, "kinetic_energy": "O 47%, Tb 26%"}, {"frequency_cm-1": 159, "symmetry": "A1", "relative_intensity": null, "raman_active": true, "kinetic_energy": "O 78%, S 19%", "motion": "shifts SO₄ groups"}, {"frequency_cm-1": 166, "symmetry": "A2 (∥ c)", "relative_intensity": 5, "raman_active": false, "kinetic_energy": "O 56%, Tb 32%"}, {"frequency_cm-1": 167, "symmetry": "A1", "relative_intensity": null, "raman_active": true, "kinetic_energy": "O 84%", "motion": "turns SO₄ groups"}, {"frequency_cm-1": 174, "symmetry": "E (⊥ c)", "relative_intensity": 0, "raman_active": true, "kinetic_energy": "O 75%"}, {"frequency_cm-1": 183, "symmetry": "A2 (∥ c)", "relative_intensity": 7, "raman_active": false, "kinetic_energy": "O 50%, Tb 21%, Na 16%"}, {"frequency_cm-1": 185, "symmetry": "E (⊥ c)", "relative_intensity": 9, "raman_active": true, "kinetic_energy": "O 52%, Na 38%"}, {"frequency_cm-1": 192, "symmetry": "A1", "relative_intensity": null, "raman_active": true, "kinetic_energy": "O 46%, Na 34%"}, {"frequency_cm-1": 195, "symmetry": "E (⊥ c)", "relative_intensity": 4, "raman_active": true, "kinetic_energy": "O 59%, S 21%", "motion": "shifts SO₄ groups"}, {"frequency_cm-1": 195, "symmetry": "A2 (∥ c)", "relative_intensity": 9, "raman_active": false, "kinetic_energy": "O 53%, Tb 24%"}, {"frequency_cm-1": 200, "symmetry": "E (⊥ c)", "relative_intensity": 4, "raman_active": true, "kinetic_energy": "O 81%", "motion": "turns SO₄ groups"}, {"frequency_cm-1": 207, "symmetry": "E (⊥ c)", "relative_intensity": 0, "raman_active": true, "kinetic_energy": "O 73%, S 15%"}, {"frequency_cm-1": 208, "symmetry": "A1", "relative_intensity": null, "raman_active": true, "kinetic_energy": "O 86%", "motion": "turns SO₄ groups"}, {"frequency_cm-1": 215, "symmetry": "A1", "relative_intensity": null, "raman_active": true, "kinetic_energy": "O 89%", "motion": "turns SO₄ groups"}, {"frequency_cm-1": 222, "symmetry": "E (⊥ c)", "relative_intensity": 0, "raman_active": true, "kinetic_energy": "O 66%, S 15%"}, {"frequency_cm-1": 229, "symmetry": "E (⊥ c)", "relative_intensity": 0, "raman_active": true, "kinetic_energy": "O 65%"}, {"frequency_cm-1": 234, "symmetry": "A2 (∥ c)", "relative_intensity": 0, "raman_active": false, "kinetic_energy": "O 55%, Na 22%, S 17%"}, {"frequency_cm-1": 237, "symmetry": "E (⊥ c)", "relative_intensity": 1, "raman_active": true, "kinetic_energy": "O 61%"}, {"frequency_cm-1": 239, "symmetry": "E (⊥ c)", "relative_intensity": 3, "raman_active": true, "kinetic_energy": "O 68%, Na 25%"}, {"frequency_cm-1": 241, "symmetry": "A2 (∥ c)", "relative_intensity": 0, "raman_active": false, "kinetic_energy": "O 71%, Na 25%", "motion": "turns SO₄ groups"}, {"frequency_cm-1": 318, "symmetry": "E (⊥ c)", "relative_intensity": 0, "raman_active": true, "kinetic_energy": "O 82%", "motion": "shifts H₂O groups"}, {"frequency_cm-1": 318, "symmetry": "A1", "relative_intensity": null, "raman_active": true, "kinetic_energy": "O 80%", "motion": "shifts H₂O groups"}, {"frequency_cm-1": 336, "symmetry": "A2 (∥ c)", "relative_intensity": 3, "raman_active": false, "kinetic_energy": "H 61%, O 38%", "motion": "turns H₂O groups"}, {"frequency_cm-1": 343, "symmetry": "E (⊥ c)", "relative_intensity": 5, "raman_active": true, "kinetic_energy": "H 77%, O 20%", "motion": "turns H₂O groups"}, {"frequency_cm-1": 405, "symmetry": "A2 (∥ c)", "relative_intensity": 0, "raman_active": false, "kinetic_energy": "O 62%, H 38%", "motion": "bends SO₄ groups"}, {"frequency_cm-1": 407, "symmetry": "E (⊥ c)", "relative_intensity": 0, "raman_active": true, "kinetic_energy": "H 62%, O 36%", "motion": "turns H₂O groups"}, {"frequency_cm-1": 420, "symmetry": "E (⊥ c)", "relative_intensity": 6, "raman_active": true, "kinetic_energy": "O 75%, H 25%", "motion": "bends SO₄ groups"}, {"frequency_cm-1": 428, "symmetry": "A1", "relative_intensity": null, "raman_active": true, "kinetic_energy": "H 90%", "motion": "turns H₂O groups"}, {"frequency_cm-1": 438, "symmetry": "E (⊥ c)", "relative_intensity": 0, "raman_active": true, "kinetic_energy": "O 94%", "motion": "bends SO₄ groups"}, {"frequency_cm-1": 442, "symmetry": "A2 (∥ c)", "relative_intensity": 0, "raman_active": false, "kinetic_energy": "O 54%, H 45%"}, {"frequency_cm-1": 445, "symmetry": "A1", "relative_intensity": null, "raman_active": true, "kinetic_energy": "O 99%", "motion": "bends SO₄ groups"}, {"frequency_cm-1": 454, "symmetry": "E (⊥ c)", "relative_intensity": 8, "raman_active": true, "kinetic_energy": "H 69%, O 29%", "motion": "turns H₂O groups"}, {"frequency_cm-1": 482, "symmetry": "A1", "relative_intensity": null, "raman_active": true, "kinetic_energy": "O 99%", "motion": "bends SO₄ groups"}, {"frequency_cm-1": 484, "symmetry": "E (⊥ c)", "relative_intensity": 0, "raman_active": true, "kinetic_energy": "O 96%", "motion": "bends SO₄ groups"}, {"frequency_cm-1": 497, "symmetry": "A2 (∥ c)", "relative_intensity": 2, "raman_active": false, "kinetic_energy": "O 99%", "motion": "bends SO₄ groups"}, {"frequency_cm-1": 504, "symmetry": "E (⊥ c)", "relative_intensity": 0, "raman_active": true, "kinetic_energy": "O 98%", "motion": "bends SO₄ groups"}, {"frequency_cm-1": 585, "symmetry": "E (⊥ c)", "relative_intensity": 10, "raman_active": true, "kinetic_energy": "O 75%, S 24%", "motion": "bends SO₄ groups"}, {"frequency_cm-1": 585, "symmetry": "A1", "relative_intensity": null, "raman_active": true, "kinetic_energy": "O 74%, S 26%", "motion": "bends SO₄ groups"}, {"frequency_cm-1": 596, "symmetry": "A1", "relative_intensity": null, "raman_active": true, "kinetic_energy": "O 78%, S 22%", "motion": "bends SO₄ groups"}, {"frequency_cm-1": 598, "symmetry": "E (⊥ c)", "relative_intensity": 2, "raman_active": true, "kinetic_energy": "O 79%, S 21%", "motion": "bends SO₄ groups"}, {"frequency_cm-1": 608, "symmetry": "E (⊥ c)", "relative_intensity": 0, "raman_active": true, "kinetic_energy": "O 79%, S 20%", "motion": "bends SO₄ groups"}, {"frequency_cm-1": 612, "symmetry": "A2 (∥ c)", "relative_intensity": 0, "raman_active": false, "kinetic_energy": "O 79%, S 20%", "motion": "bends SO₄ groups"}, {"frequency_cm-1": 613, "symmetry": "A2 (∥ c)", "relative_intensity": 0, "raman_active": false, "kinetic_energy": "O 79%, S 19%", "motion": "bends SO₄ groups"}, {"frequency_cm-1": 617, "symmetry": "E (⊥ c)", "relative_intensity": 0, "raman_active": true, "kinetic_energy": "O 77%, S 21%", "motion": "bends SO₄ groups"}, {"frequency_cm-1": 650, "symmetry": "A2 (∥ c)", "relative_intensity": 16, "raman_active": false, "kinetic_energy": "O 74%, S 25%", "motion": "bends SO₄ groups"}, {"frequency_cm-1": 661, "symmetry": "E (⊥ c)", "relative_intensity": 0, "raman_active": true, "kinetic_energy": "O 75%, S 24%", "motion": "bends SO₄ groups"}, {"frequency_cm-1": 670, "symmetry": "A1", "relative_intensity": null, "raman_active": true, "kinetic_energy": "O 76%, S 23%", "motion": "bends SO₄ groups"}, {"frequency_cm-1": 673, "symmetry": "E (⊥ c)", "relative_intensity": 0, "raman_active": true, "kinetic_energy": "O 80%, S 18%", "motion": "bends SO₄ groups"}, {"frequency_cm-1": 1006, "symmetry": "E (⊥ c)", "relative_intensity": 0, "raman_active": true, "kinetic_energy": "O 99%", "motion": "stretches S–O symmetrically"}, {"frequency_cm-1": 1008, "symmetry": "E (⊥ c)", "relative_intensity": 0, "raman_active": true, "kinetic_energy": "O 99%", "motion": "stretches S–O symmetrically"}, {"frequency_cm-1": 1008, "symmetry": "A2 (∥ c)", "relative_intensity": 1, "raman_active": false, "kinetic_energy": "O 98%", "motion": "stretches S–O symmetrically"}, {"frequency_cm-1": 1014, "symmetry": "A1", "relative_intensity": null, "raman_active": true, "kinetic_energy": "O 98%", "motion": "stretches S–O symmetrically"}, {"frequency_cm-1": 1096, "symmetry": "A1", "relative_intensity": null, "raman_active": true, "kinetic_energy": "O 58%, S 42%", "motion": "stretches S–O antisymmetrically"}, {"frequency_cm-1": 1096, "symmetry": "E (⊥ c)", "relative_intensity": 100, "raman_active": true, "kinetic_energy": "O 57%, S 42%", "motion": "stretches S–O antisymmetrically"}, {"frequency_cm-1": 1100, "symmetry": "A2 (∥ c)", "relative_intensity": 25, "raman_active": false, "kinetic_energy": "O 57%, S 43%", "motion": "stretches S–O antisymmetrically"}, {"frequency_cm-1": 1102, "symmetry": "E (⊥ c)", "relative_intensity": 20, "raman_active": true, "kinetic_energy": "O 56%, S 43%", "motion": "stretches S–O antisymmetrically"}, {"frequency_cm-1": 1118, "symmetry": "A1", "relative_intensity": null, "raman_active": true, "kinetic_energy": "O 57%, S 42%", "motion": "stretches S–O antisymmetrically"}, {"frequency_cm-1": 1132, "symmetry": "A2 (∥ c)", "relative_intensity": 45, "raman_active": false, "kinetic_energy": "O 55%, S 45%", "motion": "stretches S–O antisymmetrically"}, {"frequency_cm-1": 1134, "symmetry": "E (⊥ c)", "relative_intensity": 14, "raman_active": true, "kinetic_energy": "O 57%, S 43%", "motion": "stretches S–O antisymmetrically"}, {"frequency_cm-1": 1143, "symmetry": "E (⊥ c)", "relative_intensity": 42, "raman_active": true, "kinetic_energy": "O 56%, S 44%", "motion": "stretches S–O antisymmetrically"}, {"frequency_cm-1": 1144, "symmetry": "A1", "relative_intensity": null, "raman_active": true, "kinetic_energy": "O 56%, S 44%", "motion": "stretches S–O antisymmetrically"}, {"frequency_cm-1": 1166, "symmetry": "A2 (∥ c)", "relative_intensity": 36, "raman_active": false, "kinetic_energy": "O 55%, S 45%", "motion": "stretches S–O antisymmetrically"}, {"frequency_cm-1": 1166, "symmetry": "E (⊥ c)", "relative_intensity": 9, "raman_active": true, "kinetic_energy": "O 56%, S 43%", "motion": "stretches S–O antisymmetrically"}, {"frequency_cm-1": 1228, "symmetry": "E (⊥ c)", "relative_intensity": 0, "raman_active": true, "kinetic_energy": "O 55%, S 44%", "motion": "stretches S–O antisymmetrically"}, {"frequency_cm-1": 1598, "symmetry": "E (⊥ c)", "relative_intensity": 13, "raman_active": true, "kinetic_energy": "H 91%", "motion": "bends H₂O groups"}, {"frequency_cm-1": 1605, "symmetry": "A1", "relative_intensity": null, "raman_active": true, "kinetic_energy": "H 91%", "motion": "bends H₂O groups"}, {"frequency_cm-1": 3726, "symmetry": "A1", "relative_intensity": null, "raman_active": true, "kinetic_energy": "H 96%", "motion": "stretches O–H symmetrically"}, {"frequency_cm-1": 3728, "symmetry": "E (⊥ c)", "relative_intensity": 23, "raman_active": true, "kinetic_energy": "H 96%", "motion": "stretches O–H symmetrically"}, {"frequency_cm-1": 3799, "symmetry": "A2 (∥ c)", "relative_intensity": 13, "raman_active": false, "kinetic_energy": "H 93%", "motion": "stretches O–H antisymmetrically"}, {"frequency_cm-1": 3802, "symmetry": "E (⊥ c)", "relative_intensity": 23, "raman_active": true, "kinetic_energy": "H 93%", "motion": "stretches O–H antisymmetrically"}]}}, "structure": {"cell": {"a": 6.848, "c": 12.687}, "sites": [["Na", "3a", 0.4733, 0, "1/3"], ["Tb", "3b", 0.4369, 0, "5/6"], ["H", "6c", 0.0425, 0.9506, 0.5432], ["S", "6c", 0.014, 0.4567, 0.4074], ["O", "3b", 0.0878, 0, "5/6"], ["O", "6c", 0.126, 0.3846, 0.9947], ["O", "6c", 0.1274, 0.6209, 0.8503], ["O", "6c", 0.1332, 0.6485, 0.3339], ["O", "6c", 0.1725, 0.414, 0.4682]], "relaxed_in": "r²SCAN", "starting_structure": "a calculated one from the Materials Project"}, "ground_state": {"method": "r²SCAN", "program": "our DFT code", "energy_above_hull_meV_per_atom": 0, "magnetic_order_without_4f_moments": "none"}, "notes_on_the_results": {"notes": ["No line or strength counts as a value, since the structure is unstable.", "The Born charges, as means over directions and each element's atoms, are 1.18 for Na, 3.92 for Tb, 0.49 for H, 3.55 for S and −1.46 for O. A line's dipole needn't follow from the mean Born charges, since their principal values run from 2.71 to 3.99 for S and from −2.89 to −0.73 for O.", "An imaginary frequency means that in r²SCAN the crystal would distort along that vibration. Moving the atoms along the vibration at 143i cm⁻¹ would lower the space group to P3_1."]}, "run_times": {"this_property": ["Our DFT code, r²SCAN DFPT Γ-point phonons, permittivity and Born charges with their ground state (45 atoms, 36 k-points): 28 min on 16 vCPUs (AMD EPYC)."]}}